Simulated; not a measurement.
{"formula": "Zn2MoO4(TeO3)", "space_group": "P2_1", "property": "relaxed structure and ground state", "method": {"name": "r²SCAN0", "program": "dft", "in_general": "The crystal is relaxed with density functional theory in a plane-wave PAW code, using r²SCAN0, a hybrid of r²SCAN with a quarter of exact exchange, with spin. DFT starts from a learned potential's guess (PET-MAD or PET-OMat) where that lies near the starting structure, and from the starting structure too where the guess goes far. A few collinear magnetic orders are tried wherever a moment survives, and the relaxation keeps the starting symmetry unless such an order lowers it. All this is at 0 K, for perfectly ordered crystals, without zero-point energy, spin–orbit coupling, a Hubbard U or long-range dispersion forces. Here r²SCAN relaxes each crystal first and searches its magnetic orders. r²SCAN0 then relaxes it again on a coarser k-mesh, and its energy is corrected to the usual mesh by the change that r²SCAN shows between the two. In HSE06, where we tested it, that leaves an error of about 2 meV per atom in an insulator, and up to 20 in a metal. Where both functionals give a crystal no moments and a gap of over 0.15 eV, and r²SCAN shows that the coarser mesh displaces its structure, that is corrected in the same way."}, "values": {"volume_Å3_per_atom": 14.02, "density_g_per_cm3": 5.02, "formation_energy_eV_per_atom": -1.678, "band_gap_eV": 5.97, "least_direct_gap_eV": 5.97, "magnetic_order": "none"}, "structure": {"cell": {"a": 5.142, "b": 8.4, "c": 7.241, "beta": 99.6}, "sites": [["Zn", "2a", 0.0237, 0, 0.2613], ["Zn", "2a", 0.4478, 0.1749, 0.9856], ["Mo", "2a", 0.4224, 0.67, 0.483], ["Te", "2a", 0.014, 0.8879, 0.8585], ["O", "2a", 0.1885, 0.3454, 0.9559], ["O", "2a", 0.2034, 0.6979, 0.8708], ["O", "2a", 0.222, 0.5225, 0.5526], ["O", "2a", 0.2463, 0.8472, 0.4472], ["O", "2a", 0.2504, 0.9887, 0.0472], ["O", "2a", 0.2904, 0.193, 0.3456], ["O", "2a", 0.4964, 0.1102, 0.7321]], "relaxed_in": "r²SCAN0", "starting_structure": "a measured one from the Crystallography Open Database", "before_relaxation": {"space_group": "P2_1", "cell": {"a": 5.178, "b": 8.409, "c": 7.241, "beta": 99.35}, "sites": [["Zn", "2a", 0.022, 0, 0.2605], ["Zn", "2a", 0.4488, 0.1796, 0.9894], ["Mo", "2a", 0.4222, 0.6718, 0.4842], ["Te", "2a", 0.0161, 0.8909, 0.855], ["O", "2a", 0.1885, 0.3497, 0.9567], ["O", "2a", 0.2038, 0.6986, 0.8655], ["O", "2a", 0.2233, 0.5185, 0.551], ["O", "2a", 0.2439, 0.848, 0.4499], ["O", "2a", 0.2551, 0.9883, 0.0461], ["O", "2a", 0.2916, 0.1963, 0.3427], ["O", "2a", 0.4939, 0.1125, 0.7319]]}}, "measured": ["Measured at 293 K: a = 5.178 Å, b = 8.409 Å, c = 7.241 Å and β = 99.35° (Nguyen et al., Inorganic Chemistry, 2011; COD 4325287). The relaxed volume is 0.9% smaller. In the measured cell, the relaxed fractional coordinates put every atom within 0.05 Å of its measured place."], "notes_on_the_results": {"notes": ["Relaxed Zn₂MoO₄(TeO₃): space group P2_1, 22 atoms in the primitive cell, 14.02 Å³ per atom, 5.02 g/cm³", "Neighbours: Zn1 has 6 O at 2.00 to 2.19 Å [ZnO₆ octahedron, angles 73 to 105°]. Zn2 has 4 O at 1.93 to 1.97 Å [ZnO₄ tetrahedron, angles 98 to 123°]. Mo has 4 O (2 at 1.74, 1 at 1.75 and 1 at 1.77 Å) [MoO₄ tetrahedron]. Te has 3 O (1 at 1.86 and 2 at 1.87 Å) [TeO₃ trigonal pyramid]. O1 and O2 have 1 Te at 1.86 to 1.87 Å and 2 Zn (1 at 1.93 to 1.94 and 1 at 2.16 to 2.19 Å). O3, O4, O6 and O7 have 1 Mo at 1.74 to 1.77 Å and 1 Zn at 1.97 to 2.15 Å (Mo–O–Zn 122 to 148°). O5 has 1 Te at 1.87 Å and 2 Zn at 1.96 and 2.09 Å. The shortest Zn–Mo distance is 3.44 Å and Zn–Zn 3.51 Å.", "Formation energy: −1.678 eV per atom, from hcp Zn (space group P6_3/mmc), bcc Mo (space group Im-3m), trigonal Te (space group P3_121) and O₂ molecules.", "Magnetism: no moments.", "r²SCAN had relaxed the crystal to 14.18 Å³ per atom.", "Band gap (r²SCAN0): 5.97 eV, direct, at Γ. On this structure r²SCAN's gap is 3.99 eV, and direct."]}, "run_times": {"this_calculation": ["The learned potential PET-MAD, first guess at the structure, which DFT may not use (22 atoms): 12 s on 4 vCPUs (AMD EPYC).", "r²SCAN single point, 2 runs (22 atoms): 21 s (12 k-points) and 31 s (36 k-points, spin-polarised) on 4 vCPUs.", "r²SCAN single point, 2 runs (22 atoms, 120 k-points): 14 to 29 s each on 16 vCPUs.", "r²SCAN relaxation (22 atoms, 36 k-points, 7 steps): 17 s on 16 vCPUs (AMD EPYC).", "r²SCAN0 relaxation (22 atoms, 12 k-points, 6 steps): 58 s on 16 vCPUs (Intel Xeon).", "r²SCAN single point with band energies (22 atoms, 36 k-points, bands at 94 k-points): 54 s on 16 vCPUs (Intel Xeon).", "r²SCAN single point with band energies, 2 runs (22 atoms, 36 k-points): 50 s (bands at 8 k-points) and 61 s (bands at 19 k-points) on 4 vCPUs (Intel Xeon).", "r²SCAN0 single point with band energies (22 atoms, 20 k-points, bands at 1 k-point): 73 s on 16 vCPUs (Intel Xeon).", "Together these used 77 vCPU-minutes."]}}